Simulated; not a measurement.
{"formula": "Cu2PS4", "space_group": "I-42m", "property": "plasma frequency and Fermi velocity", "method": {"name": "r²SCAN", "program": "The DFT code and BoltzTraP2 26.3.1", "known_error": "In our tests on 28 metals, its plasma frequencies missed the measured ones by 13% in the median and were mostly too high, most of all in the magnets Fe and FeSn, at 1.7 and 2.6 times the measured."}, "notes": ["BoltzTraP2 interpolated the bands from 153 irreducible k-points. The sums over the Fermi surface are at 300 K, without spin–orbit coupling. The plasma frequency is Drude's, unscreened. All electrons are taken to have one mean free path λ, which isn't calculated. Correlations that make electrons heavier are left out.", "These are the figures of the magnetic order that is given, and can change much with that order."], "caution": "The crystal's structure or ground state is in some doubt; see the notes after the results.", "structure": {"cell": {"a": 5.531, "c": 8.917}, "sites": [["Cu", "4d", 0, 0.5, 0.25], ["P", "2a", 0, 0, 0], ["S", "8i", 0.2238, 0.2238, 0.1214]], "relaxed_in": "r²SCAN", "starting_structure": "a calculated one from the Alexandria database"}, "values": {"plasma_frequency_eV": 1.98, "rms_fermi_velocity_1e5_m_per_s": 2.06, "resistivity_times_mean_free_path_1e-16_ohm_m2": 28.2, "lowest_plasma_frequency_eV": 1.72, "highest_plasma_frequency_eV": 2.09, "resistivity_times_mean_free_path_along_best_axis_1e-16_ohm_m2": 25.8, "resistivity_times_mean_free_path_along_worst_axis_1e-16_ohm_m2": 34.6, "spin_polarisation_of_current_percent": -67}, "ground_state": {"method": "r²SCAN", "program": "dft", "energy_above_hull_meV_per_atom": 0, "magnetic_order": "ferromagnetic"}, "notes_on_the_results": {"notes": ["The plasma frequency is 2.09 eV in the ab plane and 1.72 along c, with a root mean square of 1.98.", "The resistivity times λ is 25.8 × 10⁻¹⁶ Ω m² in the ab plane and 34.6 along c, with a harmonic mean of 28.2.", "The mean plasma frequency is 0.81 eV for the majority spin and 1.80 eV for the minority spin, which add in squares. In these sums the two spins have 0.11 and 0.58 states per eV and atom, with root-mean-square velocities of 2.14 and 2.05 × 10⁵ m/s. With one relaxation time, the current's spin polarisation is 67%, in favour of the minority spin.", "The remaining notes are on the crystal's structure and ground state.", "DFT often gives a metal weak moments that the real one lacks, so this one's may not be real."]}, "run_times": {"this_property": ["r²SCAN single point with band energies, 3 runs (7 atoms, 9×9×9 k-mesh, spin-polarised): from 16 s (bands at 66 k-points) to 37 s (bands at 320 k-points) on 16 vCPUs (AMD EPYC), summing to 75 s.", "BoltzTraP2, band interpolation and Boltzmann transport, 2 runs (7 atoms, 7 bands): 3 s (66 irreducible k-points) and 4 s (153 irreducible k-points) on 4 vCPUs (Intel Xeon).", "Together these used 20 vCPU-minutes."]}}